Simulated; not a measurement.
{"material": "amorphous SiO₂/largely crystalline HfO₂ with an oxide layer of 50% Pr and 50% Ti, at 3.6×10¹⁴ cations/cm²", "family": "thinner and thicker dipole layers between amorphous silica and largely crystalline hafnia", "design": {"dopant": "Pr", "codopant": "Ti", "share": 50, "cations": 4}, "added_cations_1e14_per_cm2": {"Pr": 1.81, "Ti": 1.81}, "method": "Learned potentials made this structure. NEP89 quenched the two films, and PET-MAD relaxed them, and then, with every mass set to 25 u, melted the middle of the stack at 5000 K, held it at 3200 K for 4.5 ps, cooled it to 1400 K in 9 ps and then to 100 K, and relaxed it. r²SCAN in our DFT code at 500 eV (PAW, Γ point, dipole correction) then relaxed it for up to 12 steps, towards 0.12 eV/Å. Atoms tagged 0 stayed where the potentials put them, and those tagged 2 moved as one body. The undoped stacks' and crystalline oxides' values were calculated beforehand in our DFT code, with the same PAW files. A threshold shift is the vacuum step of a blank, which is the same stack with a layer of HfO₂, less this stack's. The learned potential is poor for open 4f shells, so it melted La in place of Pr, and only the DFT relaxation tells the two apart. There Pr is trivalent, with its 4f electrons held in the core, so their levels are left out of the gap. The blank's layer has as many cations as this one. What HSE06 adds to the blank is taken from a blank with eight. No cell was tested for whether bonds still join the silica to the hafnia.", "check_against_measurements": "At this dose the method failed its check. With La, Al and Y, mean shifts from the blank were 0.165 V off, where predicting no shift gives 0.166, though the three came out in the measured order. From the stack with no layer, which wasn't the check's zero, they were 0.05 V off. The measured values were interpolated or scaled from other doses, and the other elements and quantities are unchecked at this one. No measured shift was compared for Pr. Measured with Ti alone, in other stacks: about +0.25 V for 1 nm of its oxide (Maeng et al., Applied Physics Letters 96, 082905, 2010).", "limits": "There is no silicon channel, gate metal or fixed charge, and the layer was put at the interface by hand. The potentials have no explicit long-range electrostatics. PET-MAD's energies favour large dipoles more than r²SCAN's do, so it probably exaggerates differences between layers. The slab's free faces can set its gap. The melt's height is fixed by an assumed volume for each oxide, which the added thickness mostly repeats.", "note": "This is one small glass. Its step scatters from glass to glass by 0.6 to 1.2 V, depending on the layer, so only the mean of many is a prediction. A state's shares are as our DFT code divides it among the atoms, and another division would give other shares.", "caution": "Some of these results are doubtful; see the notes after them.", "zero_of_the_shifts": "The blank only adds HfO₂ to HfO₂, which should shift nothing, yet its vacuum step lies 0.21 ± 0.05 V from that of the stack with no layer, for an unknown cause. So the zero of these shifts is unsure by about that much, and those from the blank were mostly more negative than the measured ones.", "threshold_shift_of_all_cells_V": {"mean": -0.266, "standard_error": 0.067, "cells": 128, "mean_from_the_stack_with_no_layer": -0.053}, "r2SCAN": {"vacuum_step_hafnia_less_silica_eV": -1.427, "slab_gap_eV": 2.931, "highest_filled_state_shares": {"O": 0.95, "Si": 0.02, "Hf": 0.01, "Pr": 0.01, "Ti": 0.0}, "lowest_empty_state_shares": {"O": 0.17, "Si": 0.01, "Hf": 0.02, "Pr": 0.0, "Ti": 0.8}, "threshold_shift_V": -0.653, "largest_force_left_eV_per_angstrom": 0.093, "dopants": {"Pr": {"effective_coordination_number": 6.51, "oxygen_bond_angstrom": 2.441, "share_of_its_oxygens_on_Si": 0.45, "share_of_its_oxygens_on_Hf": 0.45}, "Ti": {"effective_coordination_number": 4.02, "oxygen_bond_angstrom": 1.859, "share_of_its_oxygens_on_Si": 0.5, "share_of_its_oxygens_on_Hf": 0.38}}, "Si_O_Si_bridges": 42, "oxygens_on_one_Si": 12, "O_O_bonds": 0}, "structure_from_the_learned_potentials": {"cell_angstrom": [10.5, 10.5, 28.0], "elements": "O O O O O Si O Si O O O O Si O Si O Si O Si O O O O Si O Si Si Si O Si O O O Si O Si Si O Si Si O O Si O O Si O Si O O O O O O O Si Si O O O O Si O O O O O O Si O O Si O Hf O O O O Hf Hf O O Hf O O Hf O O Hf O Hf O O O O O Hf O Hf O O O O O O O Hf O O O Hf Hf Hf O O Hf O Hf Hf O O O Hf Hf Hf O O O O O O Hf Hf Hf O O Hf O O O O O O Hf O Pr O Ti O O O Ti O Pr O", "tags": "00010111010101100110000000010110111000000010110111001100010111111011110112222121121122112121222212112222122121122112121222111122211211121111121211111111111", "positions_angstrom": [[1.98, 3.914, 7.982], [7.871, 2.614, 8.1], [5.545, 5.747, 6.604], [1.597, 8.992, 12.907], [4.013, 0.08, 6.024], [9.822, 0.5, 11.125], [3.523, 4.944, 10.566], [1.445, 4.837, 14.248], [9.98, 6.447, 5.222], [6.126, 5.489, 10.087], [4.756, 4.007, 8.372], [5.332, 0.305, 12.341], [0.583, 4.335, 8.712], [4.12, 8.481, 12.483], [2.601, 8.598, 11.729], [0.914, 9.46, 8.962], [7.845, 2.907, 6.485], [8.55, 5.394, 15.853], [1.924, 0.049, 9.564], [8.814, 4.104, 5.964], [8.344, 1.584, 5.65], [6.611, 7.559, 8.281], [1.002, 4.284, 5.569], [5.262, 9.753, 6.64], [1.362, 9.98, 6.448], [8.335, 0.04, 6.172], [10.143, 5.045, 6.063], [9.159, 4.037, 15.22], [5.351, 8.254, 6.017], [8.454, 8.33, 11.926], [10.336, 4.493, 14.21], [2.798, 0.661, 8.276], [1.77, 6.201, 15.152], [5.519, 9.24, 11.991], [8.77, 1.594, 10.504], [9.176, 7.733, 5.861], [5.084, 4.227, 6.802], [10.095, 8.07, 7.158], [2.203, 3.553, 6.394], [0.196, 9.522, 7.513], [6.27, 3.27, 6.234], [4.989, 9.603, 8.227], [4.854, 1.158, 13.677], [9.394, 0.018, 7.427], [5.708, 8.74, 10.486], [4.652, 5.307, 9.462], [2.123, 1.965, 6.089], [2.114, 5.555, 11.141], [6.996, 8.862, 12.646], [4.297, 6.895, 9.006], [6.756, 10.362, 6.511], [8.835, 9.25, 5.243], [2.215, 7.18, 11.076], [10.088, 0.596, 12.734], [10.26, 2.956, 8.885], [2.582, 0.539, 6.676], [6.294, 7.138, 6.734], [2.89, 9.74, 10.592], [7.734, 7.048, 6.053], [8.202, 6.909, 11.138], [6.927, 5.092, 12.489], [7.453, 5.429, 11.009], [8.348, 4.231, 10.294], [1.873, 5.123, 12.676], [0.81, 0.855, 10.464], [10.331, 5.324, 7.665], [3.752, 10.218, 16.847], [0.934, 5.051, 10.129], [8.743, 2.856, 9.47], [8.847, 10.28, 15.164], [3.7, 4.014, 5.986], [5.32, 8.202, 9.032], [3.422, 0.644, 14.162], [1.829, 7.267, 21.25], [5.326, 0.584, 22.778], [0.078, 0.897, 20.951], [5.325, 3.391, 22.715], [5.657, 4.684, 18.376], [8.829, 2.017, 21.245], [5.342, 0.882, 17.346], [9.395, 8.26, 13.244], [1.826, 0.584, 22.773], [3.753, 3.512, 18.606], [5.908, 0.7, 14.896], [5.33, 8.644, 22.724], [5.329, 7.268, 21.254], [1.858, 7.468, 19.071], [0.06, 7.692, 17.173], [3.579, 9.932, 22.349], [3.312, 5.211, 17.71], [0.08, 9.934, 22.347], [5.35, 2.186, 19.134], [3.578, 0.898, 20.957], [8.829, 5.831, 22.775], [5.324, 5.83, 22.777], [7.082, 8.676, 20.772], [0.197, 9.046, 18.718], [0.078, 6.15, 20.955], [8.801, 0.874, 16.93], [5.274, 7.498, 19.062], [1.827, 5.83, 22.771], [3.578, 6.151, 20.955], [1.825, 3.391, 22.71], [7.078, 6.152, 20.962], [5.063, 2.734, 13.489], [3.572, 3.42, 20.76], [0.076, 4.68, 22.34], [5.373, 10.037, 18.874], [0.078, 8.671, 20.769], [8.795, 2.125, 19.13], [10.438, 3.171, 18.445], [3.574, 4.681, 22.341], [5.327, 2.016, 21.248], [7.918, 3.292, 14.494], [5.466, 5.353, 15.466], [7.08, 9.934, 22.353], [0.412, 5.052, 17.681], [1.827, 2.016, 21.242], [7.062, 8.718, 18.638], [1.831, 8.642, 22.719], [8.827, 3.392, 22.714], [0.073, 3.422, 20.757], [1.775, 6.415, 17.206], [5.211, 6.26, 17.202], [9.044, 6.267, 17.554], [6.902, 9.933, 16.865], [7.076, 3.425, 20.762], [7.078, 0.901, 20.964], [8.83, 8.643, 22.727], [7.092, 2.055, 17.13], [1.88, 2.754, 18.933], [7.076, 4.681, 22.346], [7.135, 3.364, 18.691], [3.578, 8.969, 18.605], [8.821, 7.538, 19.193], [8.833, 0.585, 22.774], [6.247, 4.197, 14.076], [1.887, 10.011, 18.786], [2.141, 3.559, 14.902], [7.122, 7.166, 17.295], [8.856, 9.93, 18.394], [3.587, 8.674, 20.768], [3.565, 7.622, 16.972], [8.829, 7.27, 21.255], [0.165, 1.193, 17.562], [2.021, 1.587, 15.97], [9.637, 2.98, 16.394], [10.382, 9.72, 13.913], [1.054, 9.939, 15.254], [9.083, 9.51, 10.945], [5.638, 8.441, 14.97], [6.881, 9.622, 15.022], [8.663, 4.638, 18.653], [3.194, 8.817, 14.871], [4.019, 2.404, 16.977]]}, "structure_after_r2SCAN": {"cell_angstrom": [10.5, 10.5, 28.0], "elements": "O O O O O Si O Si O O O O Si O Si O Si O Si O O O O Si O Si Si Si O Si O O O Si O Si Si O Si Si O O Si O O Si O Si O O O O O O O Si Si O O O O Si O O O O O O Si O O Si O Hf O O O O Hf Hf O O Hf O O Hf O O Hf O Hf O O O O O Hf O Hf O O O O O O O Hf O O O Hf Hf Hf O O Hf O Hf Hf O O O Hf Hf Hf O O O O O O Hf Hf Hf O O Hf O O O O O O Hf O Pr O Ti O O O Ti O Pr O", "tags": "00010111010101100110000000010110111000000010110111001100010111111011110112222121121122112121222212112222122121122112121222111122211211121111121211111111111", "positions_angstrom": [[1.98, 3.914, 7.982], [7.871, 2.614, 8.1], [5.545, 5.747, 6.604], [1.697, 8.91, 12.837], [4.013, 0.08, 6.024], [9.882, 0.474, 11.111], [3.575, 4.89, 10.522], [1.596, 4.651, 14.145], [9.98, 6.447, 5.222], [6.157, 5.5, 10.046], [4.756, 4.007, 8.372], [5.424, 0.215, 12.227], [0.583, 4.335, 8.712], [4.208, 8.386, 12.42], [2.693, 8.523, 11.657], [0.914, 9.46, 8.962], [7.845, 2.907, 6.485], [8.648, 5.093, 15.682], [1.953, 0.027, 9.558], [8.814, 4.104, 5.964], [8.344, 1.584, 5.65], [6.611, 7.559, 8.281], [1.002, 4.284, 5.569], [5.262, 9.753, 6.64], [1.362, 9.98, 6.448], [8.335, 0.04, 6.172], [10.143, 5.045, 6.063], [9.307, 3.763, 15.028], [5.351, 8.254, 6.017], [8.559, 8.274, 11.835], [10.496, 4.294, 14.073], [2.798, 0.661, 8.276], [1.932, 6.044, 14.995], [5.614, 9.146, 11.943], [8.817, 1.566, 10.504], [9.176, 7.733, 5.861], [5.084, 4.227, 6.802], [10.095, 8.07, 7.158], [2.203, 3.553, 6.394], [0.196, 9.522, 7.513], [6.27, 3.27, 6.234], [4.989, 9.603, 8.227], [4.974, 1.02, 13.59], [9.394, 0.018, 7.427], [5.792, 8.674, 10.445], [4.684, 5.307, 9.436], [2.123, 1.965, 6.089], [2.175, 5.487, 11.092], [7.108, 8.795, 12.586], [4.293, 6.887, 8.979], [6.756, 10.362, 6.511], [8.835, 9.25, 5.243], [2.28, 7.108, 11.032], [10.169, 0.505, 12.717], [10.26, 2.956, 8.885], [2.582, 0.539, 6.676], [6.294, 7.138, 6.734], [2.945, 9.673, 10.527], [7.734, 7.048, 6.053], [8.265, 6.881, 11.03], [7.001, 5.068, 12.428], [7.495, 5.418, 10.944], [8.368, 4.206, 10.258], [2.012, 4.966, 12.593], [0.873, 0.851, 10.469], [10.331, 5.324, 7.665], [3.897, 9.99, 16.705], [0.948, 5.038, 10.122], [8.755, 2.824, 9.466], [8.99, 10.053, 15.039], [3.7, 4.014, 5.986], [5.315, 8.192, 9.009], [3.553, 0.478, 14.074], [2.031, 6.946, 21.055], [5.528, 0.264, 22.583], [0.28, 0.577, 20.756], [5.527, 3.071, 22.521], [5.848, 4.412, 18.214], [9.031, 1.696, 21.05], [5.528, 0.621, 17.171], [9.525, 8.135, 13.119], [2.028, 0.264, 22.578], [3.968, 3.251, 18.422], [6.051, 0.509, 14.769], [5.532, 8.324, 22.529], [5.531, 6.948, 21.06], [2.038, 7.176, 18.891], [0.243, 7.406, 16.98], [3.781, 9.612, 22.154], [3.505, 4.964, 17.567], [0.282, 9.614, 22.152], [5.554, 1.897, 18.949], [3.78, 0.578, 20.763], [9.031, 5.511, 22.58], [5.526, 5.51, 22.583], [7.284, 8.356, 20.578], [0.378, 8.735, 18.537], [0.28, 5.83, 20.761], [8.985, 0.638, 16.797], [5.462, 7.215, 18.886], [2.029, 5.51, 22.576], [3.78, 5.831, 20.76], [2.027, 3.071, 22.516], [7.28, 5.832, 20.768], [5.194, 2.592, 13.402], [3.774, 3.1, 20.566], [0.278, 4.36, 22.145], [5.56, 9.748, 18.697], [0.28, 8.351, 20.575], [8.975, 1.838, 18.931], [10.626, 2.914, 18.263], [3.776, 4.36, 22.147], [5.529, 1.696, 21.054], [8.099, 3.035, 14.234], [5.634, 5.116, 15.345], [7.282, 9.614, 22.159], [0.588, 4.774, 17.461], [2.029, 1.696, 21.047], [7.26, 8.448, 18.445], [2.033, 8.322, 22.524], [9.029, 3.072, 22.519], [0.275, 3.102, 20.562], [1.962, 6.138, 17.035], [5.375, 6.006, 17.068], [9.224, 5.986, 17.35], [7.083, 9.688, 16.701], [7.278, 3.105, 20.568], [7.28, 0.581, 20.769], [9.032, 8.323, 22.532], [7.269, 1.807, 16.943], [2.085, 2.517, 18.688], [7.278, 4.361, 22.152], [7.327, 3.099, 18.507], [3.758, 8.704, 18.434], [9.026, 7.242, 18.999], [9.035, 0.265, 22.58], [6.432, 4.015, 13.948], [2.057, 9.721, 18.643], [2.283, 3.396, 14.838], [7.306, 6.912, 17.115], [9.054, 9.648, 18.227], [3.789, 8.354, 20.573], [3.738, 7.378, 16.792], [9.031, 6.95, 21.06], [0.357, 0.964, 17.405], [2.214, 1.377, 15.884], [9.793, 2.706, 16.197], [10.516, 9.58, 13.832], [1.188, 9.768, 15.192], [9.153, 9.485, 10.879], [5.75, 8.265, 14.806], [7.014, 9.418, 14.848], [8.859, 4.368, 18.473], [3.299, 8.64, 14.763], [4.242, 2.168, 16.793]]}, "notes_on_the_results": {"known_limit": "Where our DFT code holds a lanthanide's 4f shell in the core, it uses pslibrary's PAW files with an added f projector. That projector was set by agreement with VASP, so a repeat in VASP isn't wholly independent. "}, "run_times": ["melt and quench of 2 cells with the learned potential PET-MAD, 64 runs (155 atoms): 2,982 to 7,378 s each on 4 vCPUs (AMD EPYC, Intel Xeon).", "r²SCAN relaxation in our DFT code, 128 runs (155 atoms): 131 to 1,157 s each on 16 vCPUs (AMD EPYC, Intel Xeon).", "HSE06 single point in our DFT code, 4 runs (155 atoms): 582 to 663 s each on 16 vCPUs (AMD EPYC)."]}